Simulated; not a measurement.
{"formula": "C", "space_group": "Fd-3m", "property": "an insulator's band gap by Slater's half-occupation idea, a semilocal stand-in for GW", "method": {"name": "the DFT-1/2 method, starting from the crystal as relaxed in r²SCAN", "program": "VASP 6.6.1; Quantum ESPRESSO 7.5 for the free atoms' tabulated potentials", "run_in": "PBEsol-1/2", "in_general": "Ferreira, Marques and Teles's method (2008) adds to PBEsol the change in an atom's potential on losing half an electron, cut off to give the widest gap. It is self-consistent, without spin–orbit coupling. Against Tran and Blaha's measured gaps (2017), ours average 0.3 eV too wide for 32 semiconductors (at worst 1.0), and too narrow for five wide-gap oxides (0.5), seven wide-gap halides (1.0), and copper(I) oxide and halides (0.9). Quantum ESPRESSO's atomic code gives that change in the potential, and VASP the levels. Our own scripts trim the change, add it to the PAW data, choose the shells and radii, and find the band edges.", "caveats": ["Its base functional and its rule for d shells were kept here partly because the alternatives overshot measured gaps further, and this crystal may have been among those compared."]}, "values": {"band_gap_in_PBEsol-1/2_in_eV": 4.9, "excess_of_the_least_direct_gap_over_the_band_gap_in_PBEsol-1/2_in_eV": 1.15}, "structure": {"origin_choice": 2, "cell": {"a": 3.56}, "sites": [["C", "8a", 0.125, 0.125, 0.125]], "relaxed_in": "r²SCAN", "starting_structure": "a measured one from the Crystallography Open Database"}, "notes_on_the_results": {"notes": ["Band gap in PBEsol-1/2, by VASP, on the structure that r²SCAN gave: 4.90 eV, indirect, from Γ to a point near k = (0.69, 0, 0). The least direct gap is 6.05 eV, at Γ. Here k is in the reciprocal axes of the conventional cell.", "In plain PBEsol, the valence top's projection on the atoms' orbitals is 93% C p. A quarter of an electron was taken from C 2p, since its atoms are bonded to corrected atoms and share the hole with them.", "The radius was scanned on a coarser k-mesh, where plain PBEsol gives a gap of 4.01 eV. With C 2p's potential cut off at 1.06, 1.24 and 1.46 Å, the gap is 4.77, 4.90 and 4.80 eV, so 1.26 Å was taken, at the peak of a curve through those.", "With the correction, the projection is 93% C p at the valence top, and 43% C p, 37% C s and 19% C d at the conduction bottom.", "Band gap in r²SCAN itself, by our DFT code in the ground state: 4.36 eV, indirect, from Γ to a point near k = (0.72, 0, 0)."]}, "run_times": {"this_calculation": ["VASP, PBEsol-1/2 ground state and band-edge search, with the coarser runs that choose the correction (2 atoms, 9×9×9 k-mesh): 20 s on 16 vCPUs (AMD EPYC)."]}}